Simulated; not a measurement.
{"series": "Substitutes for B, and its vacancy, at the 90° Shockley partial (B core; double period) in BAs", "what_changes": "the defect", "about": "These values are gathered from the members' own records, and the series may have further members that aren't given here. A pair of members is compared in the methods that have both. The methods disagree on it if two put it in opposite orders, each by more than any stated margin, and it's otherwise too close to tell if one is within that margin. Signs are counted likewise. A percentage is null where the mean size is within the margin. Agreement between methods doesn't show that they're right.", "quantities": [{"quantity": "the binding energy at the best place found, with the Fermi level at mid-gap unless a note says otherwise, in eV (positive for attraction)", "methods_and_checks": ["Plane-wave PAW DFT, on periodic arrays of dislocations 1 to 4 nm apart. r²SCAN relaxed the structures, and the other methods are single points. This kind of calculation missed its small check against measurements. In Si, r²SCAN binds neutral O 44% and neutral B 90% more strongly than measured, and neutral Au 53% more weakly, though measurements average over sites. A weaker check of sites, mostly against images of nitride alloys, passed with 9 of 10: in eight cases in GaN, AlN and diamond (four from one experiment) r²SCAN puts the solute on the observed side of the core, as its size alone would, and in GaN it picks the dislocation that gathers more Al, but not the one that gathers more Mg. Binding energies in other hosts, and the charge levels, are unchecked."], "members": [{"member": "vacancy", "note": "Its charge is 0 at the core and −1 in the perfect crystal. In r²SCAN the clean cell would itself take up charge at that Fermi level, so the neutral line isn't the true reference there. Its record lists other doubts.", "r²SCAN": 1.19, "HSE06": 1.4, "dielectric-dependent r²SCAN hybrid": 1.3}, {"member": "Be", "note": "Its charge is −1 at the core and −1 in the perfect crystal. In r²SCAN the clean cell would itself take up charge at that Fermi level, so the neutral line isn't the true reference there. Its record lists other doubts."}, {"member": "C", "note": "Its charge is +1 at the core and +1 in the perfect crystal. In r²SCAN the clean cell would itself take up charge at that Fermi level, so the neutral line isn't the true reference there. Its record lists other doubts."}, {"member": "Mg", "note": "Its charge is −1 at the core and −1 in the perfect crystal. In r²SCAN the clean cell would itself take up charge at that Fermi level, so the neutral line isn't the true reference there. Its record lists other doubts."}, {"member": "Al", "note": "In r²SCAN the clean cell would itself take up charge at that Fermi level, so the neutral line isn't the true reference there.", "HSE06": 1.11, "dielectric-dependent r²SCAN hybrid": 1.11}, {"member": "Si", "note": "Its charge is +1 at the core and +1 in the perfect crystal. In r²SCAN the clean cell would itself take up charge at that Fermi level, so the neutral line isn't the true reference there. Its record lists other doubts.", "r²SCAN": 1.51, "HSE06": 1.57, "dielectric-dependent r²SCAN hybrid": 1.55}, {"member": "P", "note": "Its charge is +2 at the core and +1 in the perfect crystal. The guest has left its site and is bonded to B, as when it changes places with a neighbour, both at the core and in the perfect crystal. In r²SCAN the clean cell would itself take up charge at that Fermi level, so the neutral line isn't the true reference there. Its record lists other doubts."}, {"member": "Ti", "note": "Its charge is +1 at the core and 0 in the perfect crystal. In r²SCAN the clean cell would itself take up charge at that Fermi level, so the neutral line isn't the true reference there. Its record lists other doubts.", "r²SCAN": 2.16, "HSE06": 2.07, "dielectric-dependent r²SCAN hybrid": 2.06}, {"member": "Cr", "note": "In r²SCAN the clean cell would itself take up charge at that Fermi level, so the neutral line isn't the true reference there.", "r²SCAN": 1.86, "HSE06": 1.98, "dielectric-dependent r²SCAN hybrid": 1.94}, {"member": "Mn", "note": "Its charge is 0 at the core and −1 in the perfect crystal. In r²SCAN the clean cell would itself take up charge at that Fermi level, so the neutral line isn't the true reference there.", "r²SCAN": 1.58, "HSE06": 1.54, "dielectric-dependent r²SCAN hybrid": 1.54}, {"member": "Fe", "note": "Its charge is 0 at the core and −1 in the perfect crystal. In r²SCAN the clean cell would itself take up charge at that Fermi level, so the neutral line isn't the true reference there.", "r²SCAN": 1.36, "HSE06": 1.27, "dielectric-dependent r²SCAN hybrid": 1.28}, {"member": "Ni", "note": "Its charge is 0 at the core and −1 in the perfect crystal. In r²SCAN the clean cell would itself take up charge at that Fermi level, so the neutral line isn't the true reference there.", "r²SCAN": 1.28, "HSE06": 1.27, "dielectric-dependent r²SCAN hybrid": 1.21}, {"member": "Cu", "note": "Its charge is 0 at the core and −1 in the perfect crystal. In r²SCAN the clean cell would itself take up charge at that Fermi level, so the neutral line isn't the true reference there.", "HSE06": 1.29, "dielectric-dependent r²SCAN hybrid": 1.21}, {"member": "Zn", "note": "Its charge is −1 at the core and −1 in the perfect crystal. In r²SCAN the clean cell would itself take up charge at that Fermi level, so the neutral line isn't the true reference there. Its record lists other doubts."}, {"member": "Ga", "note": "In r²SCAN the clean cell would itself take up charge at that Fermi level, so the neutral line isn't the true reference there.", "r²SCAN": 0.96, "HSE06": 1.0, "dielectric-dependent r²SCAN hybrid": 0.98}, {"member": "Ge", "note": "Its charge is +1 at the core and +1 in the perfect crystal. In r²SCAN the clean cell would itself take up charge at that Fermi level, so the neutral line isn't the true reference there. Its record lists other doubts.", "r²SCAN": 1.56, "HSE06": 1.62, "dielectric-dependent r²SCAN hybrid": 1.6}, {"member": "As", "note": "Its charge is +2 at the core and +1 in the perfect crystal. In r²SCAN the clean cell would itself take up charge at that Fermi level, so the neutral line isn't the true reference there. Its record lists other doubts."}, {"member": "Cd", "note": "Its charge is 0 at the core and −1 in the perfect crystal. In r²SCAN the clean cell would itself take up charge at that Fermi level, so the neutral line isn't the true reference there.", "r²SCAN": 1.24, "HSE06": 1.24, "dielectric-dependent r²SCAN hybrid": 1.23}, {"member": "In", "note": "In r²SCAN the clean cell would itself take up charge at that Fermi level, so the neutral line isn't the true reference there.", "r²SCAN": 1.48, "HSE06": 1.49, "dielectric-dependent r²SCAN hybrid": 1.51}, {"member": "Sn", "note": "Its charge is +1 at the core and +1 in the perfect crystal. In r²SCAN the clean cell would itself take up charge at that Fermi level, so the neutral line isn't the true reference there. Its record lists other doubts.", "r²SCAN": 1.9, "HSE06": 1.95, "dielectric-dependent r²SCAN hybrid": 1.94}, {"member": "Au", "note": "Its charge is 0 at the core and −1 in the perfect crystal. In r²SCAN the clean cell would itself take up charge at that Fermi level, so the neutral line isn't the true reference there.", "r²SCAN": 2.04, "HSE06": 2.1, "dielectric-dependent r²SCAN hybrid": 2.05}]}]}